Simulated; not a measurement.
{"material": "amorphous SiO₂/largely crystalline HfO₂ with an oxide layer of 75% Lu and 25% Ti", "family": "dipole layers between amorphous silica and largely crystalline hafnia", "design": {"dopant": "Lu", "codopant": "Ti", "share": 25}, "added_cations_1e14_per_cm2": {"Lu": 5.44, "Ti": 1.81}, "method": "Learned potentials made this structure. NEP89 quenched the two films, and PET-MAD relaxed them, and then, with every mass set to 25 u, melted the middle of the stack at 5000 K, held it at 3200 K for 4.5 ps, cooled it to 1400 K in 9 ps and then to 100 K, and relaxed it. r²SCAN at 500 eV (PAW, Γ point, dipole correction) then relaxed it for up to 12 steps, towards 0.12 eV/Å. Atoms tagged 0 stayed where the potentials put them, and those tagged 2 moved as one body. The undoped stacks' and crystalline oxides' values were calculated beforehand in the DFT code, with the same PAW files. A threshold shift is the vacuum step of a blank, which is the same stack with a layer of HfO₂, less this stack's.", "check_against_measurements": "This method missed its check: for six elements, differences between mean shifts were 0.32 V off, where 0.25 was allowed and predicting no change gives 0.44. That supports a large change's direction, and not its size. The other quantities are unchecked. No measured shift was compared for Lu. Measured with Ti alone, in other stacks: about +0.25 V for 1 nm of its oxide (Maeng et al., Applied Physics Letters 96, 082905, 2010).", "limits": "There is no silicon channel, gate metal or fixed charge, and the layer was put at the interface by hand. The potentials have no explicit long-range electrostatics. PET-MAD's energies favour large dipoles more than r²SCAN's do, so it probably exaggerates differences between layers. The slab's free faces can set its gap. The melt's height is fixed by an assumed volume for each oxide, which the added thickness mostly repeats.", "note": "This is one small glass. Its step scatters from glass to glass by 0.6 to 1.2 V, depending on the layer, so only the mean of many is a prediction. A state's shares are as the DFT code divides it among the atoms, and another division would give other shares.", "zero_of_the_shifts": "The blank only adds HfO₂ to HfO₂, which should shift nothing, yet its vacuum step lies 0.26 ± 0.05 V from that of the stack with no layer, for an unknown cause. So the zero of these shifts is unsure by about that much, and those from the blank were mostly more negative than the measured ones. This layer's mean shift is negative from the blank and positive from the stack with no layer, so the calculation doesn't show which way it moves a threshold.", "threshold_shift_of_all_cells_V": {"mean": -0.221, "standard_error": 0.071, "cells": 128, "mean_from_the_stack_with_no_layer": 0.044}, "r2SCAN": {"vacuum_step_hafnia_less_silica_eV": -0.458, "slab_gap_eV": 2.775, "highest_filled_state_shares": {"O": 0.94, "Si": 0.0, "Hf": 0.05, "Ti": 0.0, "Lu": 0.0}, "lowest_empty_state_shares": {"O": 0.2, "Si": 0.02, "Hf": 0.01, "Ti": 0.78, "Lu": 0.0}, "threshold_shift_V": -1.217, "largest_force_left_eV_per_angstrom": 0.282, "dopants": {"Lu": {"effective_coordination_number": 5.12, "oxygen_bond_angstrom": 2.197, "share_of_its_oxygens_on_Si": 0.3, "share_of_its_oxygens_on_Hf": 0.74}, "Ti": {"effective_coordination_number": 4.33, "oxygen_bond_angstrom": 1.849, "share_of_its_oxygens_on_Si": 0.62, "share_of_its_oxygens_on_Hf": 0.38}}, "Si_O_Si_bridges": 41, "oxygens_on_one_Si": 14, "O_O_bonds": 0}, "structure_from_the_learned_potentials": {"cell_angstrom": [10.5, 10.5, 29.0], "elements": "O O O Si O O O Si Si Si O O O O Si O O O O O O O O O O Si Si O O O Si Si O Si O O Si O O O Si Si Si O Si O O Si O O O O O O O O Si O Si O O Si Si O Si O Si Si O Si O O O Hf O O Hf O O Hf O O O Hf O O Hf Hf Hf O O Hf Hf O O O Hf Hf O O O O O O O Hf O Hf Hf Hf O O O O O O O Hf O O Hf O O Hf O Hf O O O Hf Hf O Hf O O O O O O O O Hf Hf O Ti O O Lu Lu O O Ti O Lu O O O O O O O Lu O Lu Lu", "tags": "100111011010110110000010100110101110001000001010011100100010110000110111221221111112122221112211212222122111121212221111221121111111212112222121111111111111111111111", "positions_angstrom": [[7.302, 10.171, 14.782], [8.244, 7.063, 5.089], [1.873, 1.411, 6.909], [3.933, 7.8, 14.75], [2.136, 2.978, 12.669], [2.494, 6.654, 10.109], [1.326, 9.439, 7.178], [6.486, 4.923, 10.64], [10.012, 2.701, 9.57], [7.905, 9.722, 8.385], [7.06, 2.272, 14.096], [9.821, 8.393, 6.368], [0.895, 5.156, 11.761], [4.4, 8.951, 15.887], [4.308, 3.884, 6.298], [8.595, 10.027, 11.927], [5.489, 6.085, 11.316], [9.495, 9.501, 8.714], [7.973, 9.884, 5.174], [5.726, 4.216, 5.574], [7.394, 2.097, 5.442], [3.8, 10.243, 7.403], [4.078, 0.697, 17.332], [7.485, 3.846, 7.491], [7.268, 5.645, 9.362], [7.238, 3.66, 5.878], [0.405, 1.994, 6.658], [0.912, 2.912, 10.304], [7.425, 4.426, 11.808], [1.698, 5.361, 7.645], [5.363, 7.534, 12.004], [2.68, 9.256, 8.025], [5.594, 3.665, 10.075], [2.691, 8.181, 10.703], [9.272, 1.655, 10.601], [7.784, 0.582, 7.504], [1.443, 4.853, 6.114], [3.001, 4.612, 5.604], [1.929, 0.34, 14.596], [8.394, 4.509, 5.1], [8.338, 4.94, 8.349], [3.43, 1.327, 7.298], [1.965, 6.646, 8.584], [0.536, 7.417, 8.641], [8.0, 8.816, 11.047], [4.382, 4.26, 7.902], [9.321, 4.148, 9.374], [0.031, 8.687, 7.77], [7.431, 8.528, 7.346], [2.454, 9.41, 9.646], [2.569, 8.4, 14.166], [7.189, 9.472, 9.791], [0.649, 3.451, 6.021], [0.347, 5.81, 5.311], [9.266, 1.434, 13.395], [4.195, 2.248, 6.211], [9.213, 5.822, 5.626], [9.158, 5.789, 7.253], [5.723, 2.632, 15.003], [9.852, 1.128, 5.778], [1.519, 8.225, 11.822], [9.64, 0.772, 11.924], [8.248, 0.815, 5.95], [3.086, 7.684, 7.965], [8.273, 8.459, 5.931], [10.147, 2.132, 8.053], [1.771, 3.833, 11.321], [4.188, 3.432, 9.304], [3.798, 1.894, 8.77], [8.111, 1.071, 14.542], [9.138, 7.69, 10.841], [6.842, 8.228, 12.024], [9.211, 1.023, 21.635], [5.287, 9.86, 22.336], [9.11, 6.263, 18.715], [4.013, 2.717, 23.533], [5.486, 6.18, 22.023], [2.829, 2.208, 19.506], [9.568, 7.807, 21.14], [3.741, 4.275, 19.461], [8.865, 4.42, 15.206], [6.217, 1.891, 16.378], [10.274, 8.565, 13.67], [2.907, 7.742, 23.279], [1.184, 8.488, 17.219], [1.119, 4.393, 21.84], [5.38, 2.647, 21.993], [7.841, 0.98, 23.171], [0.449, 6.389, 21.823], [1.146, 0.747, 17.322], [7.933, 9.629, 18.138], [10.363, 6.856, 12.153], [2.667, 4.396, 23.142], [3.468, 9.697, 23.728], [9.075, 4.049, 21.342], [7.206, 6.75, 20.955], [0.048, 2.591, 22.1], [4.217, 0.68, 19.395], [6.086, 8.128, 22.825], [6.935, 5.968, 23.52], [3.873, 4.3, 21.497], [6.401, 4.366, 21.616], [4.82, 4.146, 17.763], [8.801, 9.501, 23.133], [1.212, 8.338, 22.37], [7.872, 7.781, 19.421], [0.131, 2.681, 19.947], [7.935, 0.412, 19.787], [9.106, 4.076, 19.29], [8.062, 7.602, 22.694], [0.335, 5.819, 16.518], [9.209, 2.65, 23.652], [7.556, 4.513, 17.813], [1.536, 2.726, 23.705], [1.637, 6.151, 23.584], [1.191, 0.734, 22.164], [6.193, 0.788, 18.669], [8.887, 5.958, 16.619], [9.038, 1.168, 15.893], [4.798, 5.964, 19.998], [10.298, 9.83, 21.571], [3.94, 7.77, 21.621], [9.953, 10.184, 19.571], [6.355, 2.899, 18.144], [6.224, 0.037, 23.911], [1.483, 6.519, 17.972], [5.128, 9.578, 20.27], [2.039, 4.44, 18.376], [3.807, 6.373, 15.401], [4.327, 7.856, 19.471], [1.272, 2.527, 18.35], [6.084, 7.691, 18.344], [7.973, 4.294, 23.018], [7.655, 9.274, 20.81], [6.504, 0.919, 21.606], [3.452, 6.805, 17.963], [10.068, 3.435, 17.603], [6.734, 2.732, 23.501], [9.365, 6.026, 23.03], [3.89, 0.921, 21.657], [4.092, 6.008, 23.542], [2.625, 9.881, 16.834], [2.766, 1.116, 23.304], [7.964, 2.461, 19.359], [2.573, 2.072, 14.224], [5.708, 4.222, 15.104], [4.39, 1.958, 14.422], [7.394, 4.87, 13.845], [6.08, 10.186, 16.79], [3.086, 9.459, 18.813], [8.891, 6.421, 13.335], [1.265, 9.473, 13.35], [0.66, 0.274, 12.099], [9.935, 9.782, 17.316], [5.187, 2.715, 19.852], [1.211, 6.53, 19.935], [4.179, 8.369, 11.291], [5.098, 7.629, 13.596], [9.039, 8.011, 16.3], [1.812, 2.932, 15.546], [3.106, 4.019, 10.376], [10.198, 2.961, 15.591], [7.114, 6.509, 15.453], [5.32, 5.932, 16.709], [8.132, 8.149, 14.404]]}, "structure_after_r2SCAN": {"cell_angstrom": [10.5, 10.5, 29.0], "elements": "O O O Si O O O Si Si Si O O O O Si O O O O O O O O O O Si Si O O O Si Si O Si O O Si O O O Si Si Si O Si O O Si O O O O O O O O Si O Si O O Si Si O Si O Si Si O Si O O O Hf O O Hf O O Hf O O O Hf O O Hf Hf Hf O O Hf Hf O O O Hf Hf O O O O O O O Hf O Hf Hf Hf O O O O O O O Hf O O Hf O O Hf O Hf O O O Hf Hf O Hf O O O O O O O O Hf Hf O Ti O O Lu Lu O O Ti O Lu O O O O O O O Lu O Lu Lu", "tags": "100111011010110110000010100110101110001000001010011100100010110000110111221221111112122221112211212222122111121212221111221121111111212112222121111111111111111111111", "positions_angstrom": [[7.423, 9.996, 14.644], [8.244, 7.063, 5.089], [1.873, 1.411, 6.909], [3.98, 7.765, 14.676], [2.167, 3.074, 12.681], [2.475, 6.666, 10.109], [1.326, 9.439, 7.178], [6.538, 4.836, 10.622], [10.03, 2.71, 9.567], [7.905, 9.722, 8.385], [7.179, 2.072, 13.944], [9.821, 8.393, 6.368], [0.975, 5.194, 11.693], [4.775, 8.569, 15.896], [4.308, 3.884, 6.298], [8.553, 10.035, 11.91], [5.572, 5.933, 11.431], [9.495, 9.501, 8.714], [7.973, 9.884, 5.174], [5.726, 4.216, 5.574], [7.394, 2.097, 5.442], [3.8, 10.243, 7.403], [4.239, 0.397, 17.164], [7.485, 3.846, 7.491], [7.264, 5.642, 9.358], [7.238, 3.66, 5.878], [0.405, 1.994, 6.658], [0.93, 2.917, 10.311], [7.555, 4.268, 11.68], [1.698, 5.361, 7.645], [5.431, 7.477, 11.872], [2.68, 9.256, 8.025], [5.629, 3.606, 10.04], [2.881, 8.174, 10.641], [9.278, 1.645, 10.56], [7.784, 0.582, 7.504], [1.443, 4.853, 6.114], [3.001, 4.612, 5.604], [1.77, 0.601, 14.198], [8.394, 4.509, 5.1], [8.338, 4.94, 8.349], [3.43, 1.327, 7.298], [1.965, 6.646, 8.584], [0.536, 7.417, 8.641], [8.052, 8.781, 11.038], [4.382, 4.26, 7.902], [9.348, 4.158, 9.35], [0.031, 8.687, 7.77], [7.431, 8.528, 7.346], [2.466, 9.408, 9.649], [2.622, 8.694, 14.63], [7.209, 9.424, 9.792], [0.649, 3.451, 6.021], [0.347, 5.81, 5.311], [9.431, 1.34, 13.345], [4.195, 2.248, 6.211], [9.213, 5.822, 5.626], [9.158, 5.789, 7.253], [5.852, 2.457, 14.852], [9.852, 1.128, 5.778], [1.977, 8.218, 11.99], [9.676, 0.709, 11.832], [8.248, 0.815, 5.95], [3.086, 7.684, 7.965], [8.273, 8.459, 5.931], [10.147, 2.132, 8.053], [1.812, 3.858, 11.294], [4.209, 3.417, 9.294], [3.798, 1.894, 8.77], [8.231, 0.896, 14.44], [9.28, 7.754, 10.843], [6.948, 8.07, 12.004], [9.386, 0.814, 21.462], [5.462, 9.651, 22.162], [9.345, 6.012, 18.574], [4.188, 2.508, 23.36], [5.661, 5.971, 21.85], [3.008, 1.989, 19.267], [9.75, 7.599, 20.955], [3.913, 4.06, 19.299], [9.042, 4.204, 15.038], [6.327, 1.73, 16.231], [10.414, 8.546, 13.577], [3.081, 7.534, 23.106], [1.257, 8.255, 17.25], [1.294, 4.184, 21.667], [5.555, 2.438, 21.82], [8.015, 0.771, 22.998], [0.624, 6.18, 21.65], [1.355, 0.473, 17.086], [8.067, 9.44, 17.994], [10.528, 6.9, 12.123], [2.841, 4.187, 22.969], [3.642, 9.489, 23.555], [9.262, 3.828, 21.168], [7.377, 6.539, 20.778], [0.223, 2.382, 21.926], [4.391, 0.47, 19.229], [6.261, 7.92, 22.651], [7.11, 5.759, 23.347], [4.048, 4.091, 21.324], [6.576, 4.157, 21.443], [5.026, 4.025, 17.608], [8.975, 9.292, 22.96], [1.387, 8.129, 22.197], [8.078, 7.554, 19.27], [0.367, 2.488, 19.726], [8.069, 0.208, 19.645], [9.339, 3.806, 19.114], [8.236, 7.393, 22.521], [0.483, 5.617, 16.359], [9.384, 2.441, 23.479], [7.788, 4.289, 17.632], [1.71, 2.517, 23.532], [1.812, 5.943, 23.411], [1.365, 0.525, 21.991], [6.346, 0.633, 18.518], [9.056, 5.724, 16.487], [9.143, 0.963, 15.796], [4.935, 5.756, 19.825], [10.473, 9.621, 21.398], [4.115, 7.561, 21.448], [10.112, 9.981, 19.4], [6.535, 2.745, 17.992], [6.399, -0.172, 23.737], [1.63, 6.293, 17.847], [5.341, 9.361, 20.086], [2.229, 4.247, 18.187], [3.876, 6.224, 15.037], [4.524, 7.639, 19.301], [1.493, 2.34, 18.064], [6.292, 7.427, 18.204], [8.148, 4.085, 22.845], [7.846, 9.053, 20.661], [6.678, 0.71, 21.433], [3.598, 6.692, 17.722], [10.231, 3.146, 17.376], [6.909, 2.524, 23.328], [9.54, 5.817, 22.857], [4.065, 0.712, 21.484], [4.266, 5.799, 23.369], [2.776, 9.541, 16.804], [2.941, 0.908, 23.13], [8.129, 2.254, 19.221], [2.722, 2.151, 14.179], [5.828, 4.051, 14.914], [4.516, 1.787, 14.262], [7.559, 4.715, 13.714], [6.261, 9.983, 16.673], [3.234, 9.246, 18.754], [9.089, 6.313, 13.226], [1.368, 9.55, 13.26], [0.656, 0.092, 11.846], [10.084, 9.6, 17.203], [5.353, 2.536, 19.686], [1.472, 6.311, 19.812], [4.478, 8.254, 10.823], [4.823, 7.858, 13.294], [9.169, 7.794, 16.213], [2.016, 2.838, 15.65], [3.14, 4.03, 10.349], [10.377, 2.705, 15.341], [7.227, 6.335, 15.241], [5.368, 5.828, 16.465], [8.283, 7.992, 14.343]]}, "run_times": ["melt and quench of 2 cells with the learned potential PET-MAD, 64 runs (165 atoms): 2,186 to 5,502 s each on 4 vCPUs (AMD EPYC, Intel Xeon).", "r²SCAN relaxation, 128 runs (165 atoms): 105 to 862 s each on 16 vCPUs (AMD EPYC, Intel Xeon).", "HSE06 single point, 4 runs (165 atoms): 472 to 562 s each on 16 vCPUs (AMD EPYC)."]}